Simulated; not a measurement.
{"formula": "LiTaO2", "space_group": "P6_3/mmc", "property": "point defect", "of": {"defect": "Cl on O's site"}, "method": {"name": "HSE06 supercell at one k-point, with the atoms held where r²SCAN left them after a search in PBEsol, and corrected for its size", "program": "VASP 6.6.1, with our DFT code for the band gap and the permittivities, and pydefect 0.10.1 for the correction", "known_error": "Twenty donors' levels were 0.13 eV from measured ones on average, but the eight deeper than 0.1 eV were 0.3 off and the worst 1.2."}, "notes": ["Charges from +1 to −3 were calculated, in a supercell of 96 atoms whose images lie 10.0 Å apart. There, at one mean-value k-point, away from Γ, VASP relaxed 20 defect structures with PBEsol, and then, with r²SCAN, the best at each charge that the defect held. A relaxation stops, often at its first step in the second functional, once it is predicted to gain under 4 meV more in the first or 8 meV in the second, and that gain is counted. One that runs out of steps may have up to 50 meV left. The size correction (after Kumagai and Oba) uses a static permittivity of 8.7 to 16.7 by axis.", "Only the nearest neighbours are listed, so longer bonds may be left out.", "The remaining notes are on the crystal's structure and ground state.", "The gap in r²SCAN is typically 20 to 30% too narrow, by our tests.", "With spin–orbit coupling a gap in r²SCAN is usually too narrow, so it needn't be nearer the real one than the gap without."], "caution": "Some of these results are doubtful; see the notes after them.", "values": {"host_band_gap_eV": 2.69, "stable_charges": [1, 0, -1], "further_charges_may_be_stable": true, "transition_levels": [{"charges": "+1/0", "above_valence_band_eV": 2.06, "below_conduction_band_eV": 0.63}, {"charges": "0/-1", "above_valence_band_eV": 2.23, "below_conduction_band_eV": 0.47}]}, "structure": {"cell": {"a": 2.891, "c": 10.48}, "sites": [["Li", "2a", 0, 0, 0], ["Ta", "2c", "1/3", "2/3", 0.25], ["O", "4f", "1/3", "2/3", 0.6227]], "relaxed_in": "r²SCAN", "starting_structure": "a calculated one from the Alexandria database"}, "ground_state": {"method": "r²SCAN", "program": "our DFT code", "energy_above_hull_meV_per_atom": 0, "magnetic_order": "none"}, "notes_on_the_results": {"notes": ["VASP then ran HSE06 on six of the defect's structures and on the perfect cell, with the atoms held. Those are the states that were stable in r²SCAN or might become so, and the hybrid hasn't tested any other charge. The valence-band top is the perfect cell's highest level, moved by r²SCAN's step from its k-point to the true top, and the gap of 2.7 eV is HSE06's by our DFT code. These values leave out spin–orbit coupling, which narrows the ground state's gap by 0.22 eV.", "The study in r²SCAN has these doubts. At a charge of 0 the electron is loosely trapped. In our tests such ones came out up to 1.1 eV deeper than in HSE06, so that charge's energy and levels aren't settled. A charge more negative than −1 would be unusual for this defect, and isn't counted. Its last electrons may be trapped on the host's atoms beside it. That charge may be the lowest in mid-gap, so the energy there isn't settled. Whether a charge more negative than −1 is stable isn't known, since that turns on an energy that this method can't give. The hybrid ran only on its structures, so a level beside a charge of −2 isn't settled here either.", "As the Fermi level rises through the gap, the defect's charge goes from +1 to 0, then −1. (+1/0) lies 2.06 eV above the valence-band top and 0.63 eV below the conduction-band bottom. (0/−1) lies 2.23 eV above the valence-band top and 0.47 eV below the conduction-band bottom.", "Counting from the valence-band top, the study from r²SCAN's energies, in the same gap, has (+1/0) at 1.86 eV; (0/−1) unsettled at 2.21 eV; (−1/−2) at 2.65 eV. That study's energy at a charge of 0 isn't plain r²SCAN's, whose self-interaction tends to spread a carrier. The trapped electron's energy is taken from its orbital, as calculated in the same structure without that carrier. Not all of that study's levels are settled.", "At a charge of +1, it has 3 Li at 2.24 Å and 3 Ta at 2.45 Å, where O had 3 Li at 2.11 Å and 3 Ta at 2.14 Å, and lies 0.3 Å off the site. At a charge of 0, with one unpaired electron and 40% of the atoms' spin on one Ta, it has 3 Li at 2.22 Å and 3 Ta at 2.45 to 2.53 Å, where O had 3 Li at 2.11 Å and 3 Ta at 2.14 Å, and lies 0.4 Å off the site. At a charge of −1, it has 3 Li at 2.09 to 2.23 Å and 2 Ta at 2.48 Å, where O had 3 Li at 2.11 Å and 3 Ta at 2.14 Å (of which 1 Ta is now 2.91 Å away), and lies 0.7 Å off the site.", "With self-interaction taken out, the study in r²SCAN traps an electron 0.83 eV from the conduction-band bottom, at a charge of 0. Methods can differ by half an eV or more on such a carrier, even on one structure.", "In r²SCAN another spin lay about as low at a charge of −1. The hybrid wasn't run with that spin, so such a charge may be more stable than it seems here.", "The charge 0 is stable by only 0.08 eV, which is within this method's error, so it may not be stable at all. In such a compound of Ta, HSE06's gap may be too wide as well as too narrow, and the levels' depths err with it."]}, "run_times": {"this_property": ["Our DFT code, r²SCAN single point (8 atoms, 192 k-points): 3 s on 4 vCPUs (Intel Xeon 6975P-C).", "Our DFT code, HSE06 single point with band energies (8 atoms, 192 k-points, bands at 3 k-points): 24 s on 16 vCPUs (AMD EPYC).", "Our DFT code, r²SCAN single point with band energies (8 atoms, 300 k-points, bands at 4 k-points): 6 s on 4 vCPUs (AMD EPYC).", "Our DFT code, r²SCAN DFPT Γ-point phonons, permittivity and Born charges with their ground state (8 atoms, 243 k-points, further k-points of its own for the field's response): 12 s on 16 vCPUs (AMD EPYC).", "pydefect, finite-size charge corrections, 38 runs: 2 to 6 s each on 4 vCPUs, summing to 1.7 min.", "Its runs, timed or not, include those on the perfect crystal, and the semilocal search for the defect's structures."]}}